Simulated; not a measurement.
{"formula": "Pd14InSb", "space_group": "P4/mmm", "property": "Mössbauer parameters", "of": {"nucleus": "121Sb"}, "method": {"name": "r²SCAN", "program": "dft", "known_error": "In our tests its isomer shifts missed 16 measured ones by 0.5 mm/s on average, and its quadrupole couplings missed 83 measured ones of various elements, three of them Sb's, by 10% in the median."}, "notes": ["The parameters are for atoms at rest. Velocities are for the γ ray of 37.13 keV. The coupling is eQVzz, for the ground level's tabulated quadrupole moment Q of −543 mb (Stone, IAEA, INDC(NDS)-0833, 2021).", "The isomer shift is against InSb, from the density at the nucleus by a straight line that is fitted to the measured shifts of 16 sites. In our tests that line put InSb itself at +0.47 mm/s, and not at zero. How well it ranks similar crystals hasn't been tested.", "Spin–orbit coupling is left out, which can move the gradients at and beside In and Sb. In our tests it moved some heavy elements' by next to nothing, and Bi's in Bi₂Se₃ by over half."], "structure": {"cell": {"a": 5.687, "c": 7.65}, "sites": [["Pd", "1a", 0, 0, 0], ["Pd", "1c", 0.5, 0.5, 0], ["Pd", "2e", 0, 0.5, 0.5], ["Pd", "2f", 0, 0.5, 0], ["Pd", "8r", 0.2511, 0.2511, 0.2493], ["In", "1b", 0, 0, 0.5], ["Sb", "1d", 0.5, 0.5, 0.5]], "relaxed_in": "r²SCAN", "starting_structure": "a calculated one from the Alexandria database"}, "values": {"sites": {"Sb": {"isomer_shift_mm_per_s": 1.76, "quadrupole_coupling_mm_per_s": 1.98, "Vzz_1e21_V_per_m2": -4.51, "asymmetry": 0, "Vzz_axis": "along c"}}}, "ground_state": {"method": "r²SCAN", "program": "dft", "energy_above_hull_meV_per_atom": 13, "magnetic_order": "none"}, "notes_on_the_results": {"notes": ["By Löwdin's projections, Sb's valence shell holds 1.53 s and 3.08 p electrons, of which the p orbital along the axis of Vzz holds 1.05 electrons, and the two across it 1.01 each on average. These counts move charge from anions to cations, so they compare only between sites with like neighbours, and to about 0.03 electron. In our tests an imbalance of under 0.2 electron followed the gradient poorly. In a few test crystals an s electron was worth about −19 mm/s of shift, and a p electron +1."]}, "run_times": {"this_property": ["r²SCAN single point with electric field gradients (16 atoms, 768 k-points): 16 s on 16 vCPUs (AMD EPYC).", "r²SCAN single point with electric field gradients (16 atoms, 360 k-points): 43 s on 4 vCPUs (Intel Xeon).", "r²SCAN single point (16 atoms, 864 k-points): 24 s on 16 vCPUs (AMD EPYC).", "Together these used 14 vCPU-minutes."]}}